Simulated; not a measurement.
{"formula": "BaNi2V2O8", "space_group": "R-3", "property": "surface energy and band edges", "of": {"face": "(0 1 -1 5)", "termination": "O, with 2 O at 0.99 Å beneath it as cut"}, "method": {"name": "r²SCAN+U (U = 2.4 eV on Ni and 1 eV on V) on a slab, with HSE06 for the band edges that are marked so", "program": "dft", "known_error": "Magnets with a gap are untested, and on ten faces of other crystals ionisation energies were on average 0.8 eV too low in r²SCAN and 0.4 eV off in HSE06, and up to 1.7 and 1.1 too low. No slab in those tests had a U."}, "notes": ["The slab was started in the crystal's magnetic order, and no other was tried at the face.", "The band edges are the crystal's own, and leave out the face's states in the gap.", "The moments are sizes, for each element's outermost atoms, however deep those lie. Each is within a sphere whose radius is about 0.4 of its atom's shortest bond, so a change in that bond at the face changes the value by that alone.", "The cut isn't flat, but goes round some atoms.", "With a U, the d or f electrons at a face may have several states, and no other was sought.", "The slab is bare and stoichiometric. A learned potential (PET-OMat) chose its cut and starting positions, from which r²SCAN+U relaxed it, with its middle held. A reconstruction may have been missed.", "The remaining notes are on the crystal's structure and ground state.", "In our tests on oxides of divalent Mn or Ni, the gap in r²SCAN with a U was mostly too narrow, by up to 1.8 eV.", "r²SCAN+U can choose the wrong magnetic order, or give one to a crystal that really has none."], "values": {"surface_energy_J_per_m2": 0.8, "ionisation_energy_eV": 7.35, "electron_affinity_eV": 4.2, "ionisation_energy_hse06_eV": 7.98, "electron_affinity_hse06_eV": 3.78, "gap_at_face_eV": 2.81, "filled_surface_states_above_valence_top_eV": 0.15, "empty_surface_states_below_conduction_bottom_eV": 0.18, "tensile_surface_stress_averaged_over_directions_N_per_m": 0.3, "outer_atoms_move_out_from_slab_middle_A": {"O": -0.13}, "moment_within_spheres_of_topmost_atoms_μB": {"Ni": 1.6}, "their_moment_within_spheres_in_the_crystal_μB": {"Ni": 1.68}}, "structure": {"cell": {"a": 5.021, "c": 22.638}, "sites": [["Ba", "3a", 0, 0, 0], ["Ni", "6c", 0, 0, 0.1694], ["V", "6c", 0, 0, 0.425], ["O", "6c", 0, 0, 0.3516], ["O", "18f", 0.0028, 0.3449, 0.781]], "relaxed_in": "r²SCAN+U (U = 2.4 eV on Ni and 1 eV on V)", "starting_structure": "a measured one from the Crystallography Open Database", "slab": {"atoms": 78, "thickness_A": 18.8, "surface_cell": {"a": 5.02, "b": 10.76, "gamma": 76.5}}}, "ground_state": {"method": "r²SCAN+U", "program": "dft", "energy_above_hull_meV_per_atom": 0, "magnetic_order": "antiferromagnetic"}, "notes_on_the_results": {"notes": ["The cut breaks 11.4 Ni–O (2.06 Å) and 7.6 Ba–O (2.93 to 3.06 Å) bonds per nm², for the two new faces together.", "Another cut of this face gives 0.85 J/m²."]}, "run_times": {"this_property": ["The learned potential PET-OMat, first guess at the structure, which DFT may not use (13 atoms): 7 s on 4 vCPUs (AMD EPYC).", "The learned potential PET-OMat, screening and relaxations of candidate slabs, 4 runs: from 1.7 min (at most 96 atoms, 1 face) to 6.5 min (at most 96 atoms, 13 faces) on 16 vCPUs (AMD EPYC), summing to 14 min.", "r²SCAN+U relaxation in a fixed cell, 8 runs (8 k-points, spin-polarised, cell with vacuum): from 38 s (39 atoms, 5 steps) to 2.8 min (78 atoms, 7 steps) on 16 vCPUs, summing to 15 min.", "r²SCAN+U single point, 13 runs (spin-polarised): from 22 s (39 atoms, 6 k-points, cell with vacuum) to 2.1 min (78 atoms, 12 k-points, cell with vacuum) on 16 vCPUs (AMD EPYC), summing to 13 min.", "r²SCAN+U single point, 2 runs (13 atoms, spin-polarised): 26 s (64 k-points) and 35 s (72 k-points) on 4 vCPUs (AMD EPYC).", "r²SCAN+U single point with band energies, 4 runs (spin-polarised, cell with vacuum): from 2.9 min (65 atoms, 12 k-points, bands at 29 k-points) to 5.0 min (78 atoms, 12 k-points, bands at 29 k-points) on 16 vCPUs (AMD EPYC), summing to 17 min.", "r²SCAN+U single point with band energies, 2 runs (13 atoms, bands at 1 k-point, spin-polarised): 12 s (32 k-points) and 20 s (49 k-points) on 4 vCPUs (AMD EPYC).", "HSE06 single point with band energies (13 atoms, 32 k-points, bands at 3 k-points, spin-polarised): 44 s on 16 vCPUs (AMD EPYC).", "HSE06 single point, 4 runs (6 k-points, spin-polarised, cell with vacuum): from 2.6 min (39 atoms) to 5.6 min (52 atoms) on 16 vCPUs (AMD EPYC), summing to 16 min.", "Together these used 20 vCPU-hours.", "These runs were for 4 cuts of its faces together."]}}